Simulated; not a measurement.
{"property": "capture of carriers at a defect's level", "host": "monoclinic HfO₂", "formula": "HfO2", "space_group": "P2_1/c", "defect": "Ba on a site of Hf next to In on a site of Hf", "symbol": "Ba_Hf–In_Hf", "level": "(-2/-3)", "series": ["Capture at the levels of Ba_Hf–In_Hf in monoclinic HfO₂", "Capture at the (-2/-3) level of Ba_Hf in monoclinic HfO₂, alone and with a neighbouring defect", "Capture at the (-2/-3) level of In_Hf in monoclinic HfO₂, alone and with a neighbouring defect"], "method": "Every value is calculated by DFT, and not measured, in our plane-wave PAW DFT code. Each is under its method's name: the screened hybrid HSE06; DD-r²SCAN, which is r²SCAN with a share of 1/ε∞ = 0.22 of unscreened exact exchange; the middle-range hybrid HISS; or plain r²SCAN, whose gap is too narrow. The cell has 144 sites, on r²SCAN's lattice, with one mean-value k-point and smooth cutoffs centred on 510 eV (HSE06 and HISS) and 540 eV (DD-r²SCAN and r²SCAN). Each charge's start came from a search of many sites, shapes and spins in r²SCAN and HSE06, on an earlier build. HSE06 relaxed those starts. To find two states that a downhill path joins, one charge's structure is then given the other charge and relaxed. Each method relaxed both states at those spins, and followed each along the line through the minima, with closed shells kept unpolarised. Lower electronic states were searched for at both minima's structures, and not at the other points. The points take a looser SCF tolerance than the default, which moved a test's energy by under 0.2 meV. Where the carrier leaves its orbital on the defect, the difference of the two curves is extended as a straight line. Levels have Kumagai and Oba's correction (Phys. Rev. B 89, 195205), and count from that method's own band edges. The ions beyond the cell are added, as a second vibration that a point charge displaces, to the relaxation energies, Huang–Rhys factors, light, barriers and cross-sections. Cross-sections follow Alkauskas, Yan and Van de Walle (Phys. Rev. B 90, 075202), on each method's anharmonic curves. All take HSE06's electron–phonon coupling with the bands within 26 meV of the edge, uncorrected for the cell's charge, and a point charge's Sommerfeld factor at HSE06's harmonic mean mass. That analysis is by our own code. There is no spin–orbit coupling, dispersion term, vibrational entropy or narrowing of the gap by vibrations.", "lab_check": {"result": "This kind missed most of the marks that were set before it was compared with measurements. Only its levels passed. The figures are HSE06's, mostly for Si, Ge and GaN, and no gate oxide or silicon nitride was checked.", "levels": "Passed in HSE06 and DD-r²SCAN, and missed in the other two. 55 of 57 were found, and missed by 0.13 eV on average (10% of the gap), and by up to 0.67. DD-r²SCAN's missed by 0.13, HISS's by 0.18 and r²SCAN's by 0.28. Differences within a host missed by 0.14 eV, which is 90% of their mean size, though those over 0.2 eV had the right sign in 93% of pairs. The only three in oxides (Ga₂O₃ and ZnO) were all about 0.4 eV too shallow (34 to 71% of their depth). HSE06's gaps of GaN and AlN are 8% too narrow, and the other hybrids' 5 to 16% too wide. Oxides' gaps may be further off.", "relaxation_energies": "Missed. 20 were too large by 0.17 eV on average (53% of the measured mean), as an offset and not a factor, and the other hybrids' were larger still. In GaN about 0.07 eV of that comes from how the measured ones are defined. Changes within a host were good to 28%, and those over 0.1 eV had the right sign in 96% of pairs. Ten phonon energies were 37% too low, largely as they leave out the ions beyond the cell.", "light": "Missed. All 16 energies were too low, by 0.45 eV on average (17%; DD-r²SCAN's missed by 12% and HISS's by 11%) and by up to 1.3 in ZnO, though changes over 0.2 eV within a host all had the right sign. Ten widths in GaN were within 11% on average, but their order was unreliable.", "cross_sections": "Missed badly. 30 of 44 got a value. The 16 that release under three times their relaxation energy were off by a median factor of 10, and by up to 10⁵. The other 14 were off by a median factor of about 6,000, and by up to 10¹⁰ or more, nearly all too low, as were all 7 at attractive centres.", "barriers": "Missed. The cross-sections' own had a value for only 11, which missed by 0.02 eV on average, or as much as their size. Of the 16 classical barriers on the curves, 8 were under 0.1 eV, and the rest were 0.12 to 2.3 eV. So a high barrier or a small cross-section here doesn't show that the real capture is slow."}, "known_error": "A random sample, of 69 levels of 25 defects, was repeated in HSE06 in a cell about twice as large, at one k-point. In gaps over 2 eV the levels moved by 0.3% of the gap on average, the relaxation energies by 1.5% of their mean and the barriers by 5% of theirs. In narrower gaps those were 1.3%, 7% and 27%, the last mostly in a few cases. Cross-sections typically moved under twofold, but at worst by over 10⁵ (in Ge). By the later, fuller set of those repeats, about one in nine distances between the minima, and one in seven Huang–Rhys factors, moved by 10% or more. Searching 26 crossings in all coordinates changed their barriers by about 20% of their mean, and lowered 5 by over 0.1 eV. In a small cell, VASP's HSE06 repeated 172 sums of the two relaxation energies to 0.3% of their mean in the wider gaps, and to 0.5% in the narrower. In one more it ended in another electronic state, and was 55% higher. A barrier that rests on an extended curve is rough. Searching 61 defects again, with three times the random moves, found a lower state at 7 of their 183 stable charges (4%).", "definitions": "Q is the mass-weighted distance along the straight line from the higher charge's minimum (x = 0) to the lower's (x = 1). A charge's relaxation energy is its energy at the other's structure above its own minimum. Its phonon energy is from the cell's curvature along Q about that minimum, and its Huang–Rhys factor counts the phonons in its relaxation. A barrier on the curves is the least classical energy at which the two states meet, with the carrier at its band's edge. Tunnelling or a crossing off the line can make a real activation energy far lower, and a repulsive centre's field adds to it. Marcus's is (released − λ)²/4λ, for the mean relaxation energy λ, where the two are within twofold. A capture is inverted if it releases more than the final charge's relaxation energy. Light's energies are vertical ones, between the level and that band's edge. They're given where they lie in the gap and both charges keep the carrier on the defect, and don't show that it glows. A width is at half height, for a Gaussian. It takes one vibration along the line for all those in the cell, and so is narrower than they would give wherever soft and stiff ones both take part. A cross-section is for direct capture by many phonons alone, into one final structure, and is the coefficient over √(3kT/m), with the density-of-states mass. It leaves out capture through excited or hydrogen-like states, other vibrations, Auger capture and light, so a real one can be far larger. The carrier is taken to be in its band, though many oxides trap holes by themselves. A host's atom between the sites, with an empty site beside it, has sometimes just swung aside by about 1 Å, with its bonds whole. A small v is a vacancy.", "notes_with_values_in_HSE06_unless_they_name_another_method": ["In this host HSE06 traps a hole with no defect, about 0.11 eV from its band's edge. So a defect binds one only by as much as its level is deeper than that.", "Some of these results are doubtful; see the notes after them."], "band_gap_eV": {"HSE06": 5.72, "DD-r²SCAN": 6.58, "HISS": 6.58, "r²SCAN": 4.59}, "level_above_valence_band_eV": {"HSE06": 2.1, "DD-r²SCAN": 2.58, "HISS": 2.61, "r²SCAN": 1.41}, "distance_between_the_minima_u½Å": {"HSE06": 3.59, "DD-r²SCAN": 3.59, "HISS": 3.57, "r²SCAN": 3.53}, "longest_move_of_an_atom_Å": {"HSE06": 0.24, "DD-r²SCAN": 0.24, "HISS": 0.23, "r²SCAN": 0.25}, "part_of_each_relaxation_energy_from_ions_beyond_the_cell_eV": 0.28, "states": [{"charge": -2, "net_spin_μB": 1, "structure_in_HSE06": "One Ba lies 0.46 Å from a 7-fold site of Hf, with 8 O at 2.37 to 3.20 Å. One In lies on a 7-fold site of Hf, with 6 O at 2.06 to 2.29 Å. Those two atoms are 3.64 Å apart. Of the host's other atoms, these have drawn together: Hf–O from 3.57 to 2.68 Å.", "relaxation_energy_eV": {"HSE06": 1.24, "DD-r²SCAN": 1.31, "HISS": 1.37, "r²SCAN": 0.95}, "phonon_energy_meV": {"HSE06": 27, "DD-r²SCAN": 27, "HISS": 29, "r²SCAN": 24}, "Huang_Rhys_factor": {"HSE06": 39.0, "DD-r²SCAN": 41.0, "HISS": 41.0, "r²SCAN": 31.0}}, {"charge": -3, "net_spin_μB": 0, "structure_in_HSE06": "One Ba lies 0.36 Å from a 7-fold site of Hf, with 7 O at 2.38 to 2.68 Å. One In lies on a 7-fold site of Hf, with 6 O at 2.04 to 2.29 Å. Those two atoms are 3.66 Å apart. Of the host's other atoms, these have drawn together: Hf–O from 3.57 to 2.63 Å.", "relaxation_energy_eV": {"HSE06": 1.59, "DD-r²SCAN": 1.64, "HISS": 1.72, "r²SCAN": 1.43}, "phonon_energy_meV": {"HSE06": 28, "DD-r²SCAN": 29, "HISS": 30, "r²SCAN": 28}, "Huang_Rhys_factor": {"HSE06": 49.0, "DD-r²SCAN": 50.0, "HISS": 52.0, "r²SCAN": 45.0}}], "electron_capture": {"reaction": "Ba_Hf–In_Hf(-2) + e⁻ → Ba_Hf–In_Hf(-3)", "centre": "repulsive", "energy_released_eV": {"HSE06": 3.62, "DD-r²SCAN": 4.0, "HISS": 3.97, "r²SCAN": 3.17}, "Marcus's_barrier_eV": {"HSE06": 0.86, "DD-r²SCAN": 1.08, "HISS": 0.96, "r²SCAN": 0.82}, "emitted_light_eV": {"HSE06": 2.03, "DD-r²SCAN": 2.36, "HISS": 2.25, "r²SCAN": 1.75}, "its_width_at_0_K_eV": {"HSE06": 0.61, "DD-r²SCAN": 0.62, "HISS": 0.64, "r²SCAN": 0.58}, "absorbed_light_that_frees_the_carrier_eV": {"HSE06": 4.85, "DD-r²SCAN": 5.3, "HISS": 5.34, "r²SCAN": 4.13}, "direct_multiphonon_cross_section_at_300_K_cm²": {"HSE06": "under 1e-24", "DD-r²SCAN": "under 1e-24", "HISS": "under 1e-24", "r²SCAN": "under 1e-24"}, "in_HSE06": {"coupling_eV_per_u½Å": 0.0008, "coupling_taken_at": "Ba_Hf–In_Hf(-3)", "Sommerfeld_factor_at_300_K": 0.00016}}, "hole_capture": {"reaction": "Ba_Hf–In_Hf(-3) + h⁺ → Ba_Hf–In_Hf(-2)", "centre": "attractive", "energy_released_eV": {"HSE06": 2.1, "DD-r²SCAN": 2.58, "HISS": 2.61, "r²SCAN": 1.41}, "barrier_rests_on_an_extended_curve_in": "HSE06, DD-r²SCAN, HISS and r²SCAN", "barrier_on_the_curves_eV": {"DD-r²SCAN": "0.3 to 0.6, by where the extension begins"}, "Marcus's_barrier_eV": {"HSE06": 0.08, "DD-r²SCAN": 0.21, "HISS": 0.18, "r²SCAN": 0.01}, "emitted_light_eV": {"HSE06": 0.87, "DD-r²SCAN": 1.28, "HISS": 1.24, "r²SCAN": 0.46}, "its_width_at_0_K_eV": {"HSE06": 0.47, "DD-r²SCAN": 0.49, "HISS": 0.51}, "absorbed_light_that_frees_the_carrier_eV": {"HSE06": 3.69, "DD-r²SCAN": 4.22, "HISS": 4.32, "r²SCAN": 2.84}, "doubts_on_the_cross_section": "With the coupling at Ba_Hf–In_Hf(-3) instead, HSE06 gives 2e-16 cm². An attractive centre often captures much faster through its hydrogen-like states. A value over 1.4e-14 cm² passes what s-wave scattering allows at 300 K, so it only shows that the capture is very fast.", "direct_multiphonon_cross_section_at_300_K_cm²": {"HSE06": 2.1e-15, "HISS": 2.4e-17, "r²SCAN": 4.2e-14}, "its_range_among_the_hybrids_in_decades": 1.9, "in_HSE06": {"coupling_eV_per_u½Å": 0.012, "coupling_taken_at": "Ba_Hf–In_Hf(-2)", "Sommerfeld_factor_at_300_K": 45.0, "coefficient_at_300_K_cm³_per_s": 1.4e-08, "cross_section_cm²": {"150 K": 1.3e-15, "450 K": 3.7e-15}, "its_activation_energy_near_300_K_eV": 0.03}}, "agreement_between_methods": {"the_level_lies": {"in the gap's lower half": "HSE06, DD-r²SCAN, HISS and r²SCAN"}, "the_lower_barrier_on_the_curves_is": {"the hole's": "HSE06, HISS and r²SCAN"}, "the_electron's_capture_is": {"inverted": "HSE06, DD-r²SCAN, HISS and r²SCAN"}, "the_hole's_capture_is": {"inverted": "HSE06, DD-r²SCAN, HISS and r²SCAN"}, "range_of_λ_among_the_hybrids_as_percent_of_its_mean": 9}, "atoms_in_HSE06": {"orbital_that_takes_the_carrier": "By Löwdin's projections at x = 0.5 and one k-point, which can make like atoms differ, it has 45% on O1 (mostly p) and 37% on O13 (mostly p), and 2% on the half of the atoms that is furthest from the defect.", "bonds_and_near_distances_that_change_most_Å_from_-2_to_-3": ["O1–O13 2.03 → 2.34", "O5–Ba1 3.201 → 3.373", "Hf3–O13 2.100 → 1.982", "O3–In1 2.114 → 2.187", "Hf1–O14 2.068 → 2.135", "Hf2–O15 2.073 → 2.135", "O1–Ba1 2.438 → 2.379"], "columns": "atom | place at x = 0, in Å from the defect's middle | move to x = 1, in Å | moments at x = 0 and 1, in μB | Bader charges likewise", "nearest_atoms": ["Ba1 | 1.29 1.27 -0.23 | 0.10 0.04 -0.01 | 0.04 0.00 | 1.57 1.54", "In1 | -1.29 -1.27 0.23 | 0.01 0.11 -0.09 | 0.00 0.00 | 2.02 2.00", "O1 | -0.97 0.52 -0.74 | 0.10 0.17 0.14 | 0.47 0.00 | -1.05 -1.34", "O2 | 0.63 -2.02 0.33 | -0.01 0.01 -0.01 | 0.00 0.00 | -1.36 -1.36", "O3 | -2.43 -2.68 1.32 | 0.03 0.03 -0.03 | 0.00 0.00 | -1.39 -1.39", "O4 | -1.99 -2.48 -1.37 | 0.01 -0.01 -0.01 | 0.00 0.00 | -1.39 -1.39", "O5 | -0.42 -0.30 1.98 | -0.04 -0.05 0.06 | 0.00 0.00 | -1.36 -1.36", "O6 | -2.92 0.07 1.12 | -0.02 0.00 0.00 | 0.00 0.00 | -1.40 -1.40", "O7 | 0.45 3.39 0.38 | 0.02 0.02 0.00 | 0.00 0.00 | -1.34 -1.34", "O8 | 2.50 -0.12 1.29 | 0.01 -0.01 0.02 | 0.00 0.00 | -1.39 -1.39", "O9 | 0.77 2.20 -2.52 | -0.01 0.01 0.00 | 0.00 0.00 | -1.35 -1.35", "O10 | 2.88 -0.17 -1.61 | 0.03 -0.01 -0.02 | 0.00 0.00 | -1.39 -1.39", "O11 | 2.82 2.67 1.41 | 0.03 0.02 0.02 | 0.00 0.00 | -1.40 -1.40", "O12 | 3.26 2.72 -1.44 | 0.04 0.02 -0.02 | 0.00 0.00 | -1.40 -1.40", "O13 | -2.68 0.17 -1.80 | -0.10 -0.06 -0.04 | 0.43 0.00 | -1.10 -1.37", "Hf1 | -0.91 1.17 -2.71 | -0.04 -0.04 0.13 | 0.00 0.00 | 2.72 2.72", "Hf2 | -3.42 1.55 -0.35 | 0.04 -0.06 -0.05 | 0.00 0.00 | 2.78 2.77", "Hf3 | -3.10 -1.51 -3.00 | -0.03 0.04 0.01 | 0.01 0.00 | 2.75 2.74", "O14 | -1.56 2.63 -4.02 | -0.01 -0.02 0.03 | 0.00 0.00 | -1.41 -1.41", "O15 | -4.65 3.06 0.37 | 0.01 -0.02 -0.01 | 0.00 0.00 | -1.36 -1.37"]}, "curves_in_HSE06": {"columns": "x | Q in u½Å | the cell's energy in eV above its own minimum, of Ba_Hf–In_Hf(-2) | of Ba_Hf–In_Hf(-3). Brackets mark a point that the curve leaves out, as one charge's electrons are changing their state there or before it, and a dash one that wasn't obtained.", "points": ["-1.42 | -5.11 | 2.611 | (7.418)", "-1.07 | -3.83 | 1.416 | 5.750", "-0.72 | -2.58 | 0.616 | 3.977", "-0.37 | -1.32 | 0.153 | 2.476", "0.00 | 0.00 | 0.000 | 1.302", "0.25 | 0.90 | 0.066 | 0.724", "0.50 | 1.80 | 0.257 | 0.318", "0.75 | 2.69 | 0.558 | 0.079", "1.00 | 3.59 | 0.951 | 0.000", "1.33 | 4.79 | (1.510) | 0.137", "1.70 | 6.09 | – | 0.598", "2.07 | 7.42 | – | 1.400", "2.45 | 8.82 | – | 2.602"]}, "host_crystal": {"primitive_cell_Å": ["5.1136 0.0000 -0.0068", "0.0000 5.1816 0.0000", "-0.8647 0.0000 5.2237"], "supercell_matrix": [[-1, 2, -1], [1, 2, 1], [2, -1, -1]], "nearest_image_Å": 12.4, "means_over_directions_in_r²SCAN": {"optical_permittivity": 4.55, "static_permittivity": 17.6, "mean_longitudinal_optical_phonon_meV": 83}, "masses_of_one_band_and_valley_in_HSE06": {"electron": {"density_of_states": 1.6, "harmonic_mean": 1.3}, "hole": {"density_of_states": 3.1, "harmonic_mean": 2.7}}}, "notes_on_the_results": {"notes_with_values_in_HSE06_unless_they_name_another_method": ["Ba_Hf–In_Hf(-2) is never the lowest charge (a negative U), by at least 0.01 eV: -1 and -3 are equal at 2.11 eV from the valence band's edge.", "In the search for starts this pair at -3 lay above its separated parts at every Fermi level, so there it isn't bound, and would last only while they can't move.", "In DD-r²SCAN the range of the hole's barrier includes an extension from a point at which two orbitals seem to mix, which tends to be too high."]}, "run_times": ["HSE06 relaxation and search for lower electronic states in our DFT code, 3 runs (144 atoms): 30 to 44 s each on one H100.", "HSE06 in our DFT code: both charges' relaxations, the points of both curves, and the searches for lower electronic states (144 atoms): 213 s on one H100.", "HSE06 relaxation of the perfect supercell, and band edges in the primitive cell, in our DFT code (144 atoms): 19 s on one H200.", "HSE06 electron–phonon couplings with the band edges in our DFT code (144 atoms): 164 s on one H100.", "DD-r²SCAN in our DFT code: both charges' relaxations, the points of both curves, and the searches for lower electronic states (144 atoms): 293 s on one H100.", "DD-r²SCAN relaxation of the perfect supercell, and band edges in the primitive cell, in our DFT code (144 atoms): 17 s on one H200.", "HISS in our DFT code: both charges' relaxations, the points of both curves, and the searches for lower electronic states (144 atoms): 303 s on one H100.", "HISS relaxation of the perfect supercell, and band edges in the primitive cell, in our DFT code (144 atoms): 49 s on one H200.", "r²SCAN in our DFT code: both charges' relaxations, the points of both curves, and the searches for lower electronic states (144 atoms): 1,212 s on 32 vCPUs (AMD EPYC 9755).", "r²SCAN relaxation of the perfect supercell, and band edges in the primitive cell, in our DFT code (144 atoms): 20 s on 32 vCPUs (AMD EPYC)."]}